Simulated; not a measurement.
{"series": "Core levels of the cyclopentadienes, as free molecules", "what_changes": "the alkyl groups", "about": "These values are gathered from the members' own records, and the series may have further members that aren't given here. A pair of members is compared in the methods that have both. The methods disagree on it if two put it in opposite orders, each by more than any stated margin, and it's otherwise too close to tell if one is within that margin. Signs are counted likewise. A percentage is null where the mean size is within the margin. Agreement between methods doesn't show that they're right.", "quantities": [{"quantity": "C 1s binding energy from the vacuum level, in eV", "methods_and_checks": ["Plane-wave PAW DFT in VASP 6.6.1, as the difference of total energies with and without a core hole, corrected on a surface for the hole's periodic images. Each functional takes the same structure, which r²SCAN+rVV10 in our DFT code relaxed, mostly from a learned potential's proposal. Each element's binding energies are tied to one measured line, so the functionals' agreement on their size shows little, and it's their changes between members that test them. The runs have a frozen core, and on our test molecules r²SCAN's 2p shifts of Al, Si, P and S were on average 6 to 7% larger than all-electron PySCF's, by up to 0.6 eV, and some metals' were off by as large a share or more. A small shift whose initial- and final-state parts nearly cancel can be off by a larger one. A member with unlike atoms of an element gives the sort that its note names. Unless the quantity names an element, that atom can be of another element from one member to the next, as the one that binds comes first. Outside metals each face has its own zero, its vacuum level, so a change of binding energy between faces includes that of their potentials, and spectra wouldn't show it as it stands. Members can differ in their site and coverage, and their own records have the known errors."], "members": [{"member": "CpH", "note": "1s of C bonded to H and 2 C; only 2 of the 4 such atoms", "r²SCAN": 290.32, "HSE06": 290.38, "RPBE": 290.25, "PBEsol": 290.41}, {"member": "MeCpH", "note": "1s of C bonded to 3 H and C", "r²SCAN": 290.71, "HSE06": 290.73, "RPBE": 290.66, "PBEsol": 290.73}, {"member": "EtCpH", "note": "1s of C bonded to 3 H and C", "r²SCAN": 290.5, "HSE06": 290.52, "RPBE": 290.46, "PBEsol": 290.53}, {"member": "iPrCpH", "note": "1s of C bonded to 3 H and C", "r²SCAN": 290.34, "HSE06": 290.35, "RPBE": 290.29, "PBEsol": 290.37}, {"member": "C5Me5H", "note": "1s of C bonded to 3 H and C; only 2 of the 5 such atoms", "r²SCAN": 290.36, "HSE06": 290.38, "RPBE": 290.3, "PBEsol": 290.37}], "agreement": {"margin": 0.1, "all methods": {"on_each_member's_sign": {"agree": 5, "disagree": 0}, "on_each_pair's_order": {"agree": 7, "disagree": 0, "too_close_to_tell": 3}}, "HSE06 against r²SCAN": {"on_each_member's_sign": {"agree": 5, "disagree": 0}, "on_each_pair's_order": {"agree": 7, "disagree": 0, "too_close_to_tell": 3}, "mean_difference": 0.026, "mean_absolute_difference_as_percent_of_the_mean_size": 0.0, "mean_absolute_difference_in_changes_between_members_as_percent_of_their_mean_size": 10.6}, "RPBE against r²SCAN": {"on_each_member's_sign": {"agree": 5, "disagree": 0}, "on_each_pair's_order": {"agree": 7, "disagree": 0, "too_close_to_tell": 3}, "mean_difference": -0.054, "mean_absolute_difference_as_percent_of_the_mean_size": 0.0, "mean_absolute_difference_in_changes_between_members_as_percent_of_their_mean_size": 7.4}, "PBEsol against r²SCAN": {"on_each_member's_sign": {"agree": 5, "disagree": 0}, "on_each_pair's_order": {"agree": 7, "disagree": 0, "too_close_to_tell": 3}, "mean_difference": 0.036, "mean_absolute_difference_as_percent_of_the_mean_size": 0.0, "mean_absolute_difference_in_changes_between_members_as_percent_of_their_mean_size": 18.1}}}]}